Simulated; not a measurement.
{"formula": "La4PdIn3", "space_group": "P4/mmm", "property": "orbital make-up of the electronic states", "method": {"name": "r²SCAN, with Löwdin's projections of the states", "program": "our DFT code", "known_error": "In our tests on 61 crystals, our DFT code and VASP agreed within 0.05 eV on a centre and 1 point on a share nine times in ten, but another choice of orbitals often changes a share by 10 to 60% of itself, and typically moves a centre by 0.1 eV, or by 0.3 for an early metal's d and 0.7 for a metal's p."}, "notes": ["Our DFT code projects the states on free atoms' orbitals, made orthogonal by Löwdin's method, and our own script averages over energy, so counts and shares are approximate.", "A shell's centre is the mean energy of the middle 80% of its filled states, over all its element's atoms, and its marks are the means around their 10% and 90% points. Its count includes its share of the bonds, so a formally empty shell has one too.", "Energies are from the Fermi level, and states are counted down to −12 eV, or −17 for La 5d, In 5s and In 5p. A shell may have gaps between its marks, so its centre is a mean and needn't be a level. Weight in a distant band can pull a mark far out, and the centre too.", "Densities of states are of both spins, and are converged to about 5%, except beside narrow peaks and in dips. Those at the Fermi level are averaged over about 0.1 eV, so beside a steep edge they take in its tail.", "The rest of the states lies in shells that aren't named, such as most elements' outer s, or in no orbital, as between the atoms. Most metals' empty p shells aren't projected on, so their neighbours' counts and shares take in part of that weight.", "The d shell of La is wide enough to take in part of the neighbours' states, so its weight in the filled states and at the Fermi level can be too high.", "The f shell of La is empty in the free atom, so its count is mixed in from other states, and its weight in the filled states and at the Fermi level depends much on the projection.", "These states are calculated without spin–orbit coupling, which would split In 5p."], "structure": {"cell": {"a": 3.699, "c": 17.102}, "sites": [["La", "2g", 0, 0, 0.1044], ["La", "2g", 0, 0, 0.3682], ["Pd", "1c", 0.5, 0.5, 0], ["In", "1d", 0.5, 0.5, 0.5], ["In", "2h", 0.5, 0.5, 0.2373]], "relaxed_in": "r²SCAN", "starting_structure": "a calculated one from the Alexandria database"}, "values": {"filled_shells": {"La 5d": {"electrons_per_atom": 2.1, "centre_eV": -1.79, "lower_mark_eV": -4.9, "upper_mark_eV": -0.2}, "La 4f": {"electrons_per_atom": 0.1, "centre_eV": -1.3, "lower_mark_eV": -3.7, "upper_mark_eV": -0.2}, "Pd 4d": {"electrons_per_atom": 9.2, "centre_eV": -3.24, "lower_mark_eV": -3.7, "upper_mark_eV": -2.5}, "In 5s": {"electrons_per_atom": 1.2, "centre_eV": -5.27, "lower_mark_eV": -6.3, "upper_mark_eV": -3.2}, "In 5p": {"electrons_per_atom": 2.0, "centre_eV": -1.41, "lower_mark_eV": -3.9, "upper_mark_eV": -0.4}}, "states_at_the_fermi_level_per_eV_per_atom": 0.71, "mean_states_per_eV_per_atom_in_ranges_from_the_fermi_level": {"−1.5 to 0 eV": 0.77, "−0.3 to 0 eV": 0.77, "0 to 0.3 eV": 0.77, "0 to 1.5 eV": 1.03}, "shares_at_the_fermi_level_percent": {"La 5d": 61, "In 5p": 21, "La 4f": 7, "Pd 4d": 2, "In 5s": 2, "the rest": 6}, "states_at_the_fermi_level_per_eV_per_atom_of_its_element": {"La 5d": 0.87, "La 4f": 0.097, "Pd 4d": 0.13, "In 5s": 0.04, "In 5p": 0.41}}, "ground_state": {"method": "r²SCAN", "program": "our DFT code", "energy_above_hull_meV_per_atom": 54, "magnetic_order": "none"}, "notes_on_the_results": {"notes": ["Within 1.5 eV of the Fermi level the density of states, per eV and atom and averaged over about 0.1 eV, is highest (1.66) at the upper end of that range. Within 1.5 eV of the Fermi level it is lowest (0.60) at −1.10 eV."]}, "run_times": {"this_property": ["Our DFT code, r²SCAN single point with density of states (8 atoms, 300 k-points, 1,296-point k-mesh for the density of states): 18 s on 16 vCPUs (AMD EPYC)."]}}